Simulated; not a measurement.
{"material": "amorphous Zr₆₉Mg₃₁ oxide", "nominal_atomic_percent": {"Mg": 11.52, "O": 62.83, "Zr": 25.65}, "how_its_cells_were_made": "The learned potential PET-MAD-S 1.6 cooled 6 melts of about 101 atoms (starting temperature 3500 to 3900 K) at 76 to 250 K/ps, with its pressure corrected to DFT's, to 45% of their starting temperature, and then to 300 K in a few ps. VASP, in r²SCAN+rVV10 without spin, then relaxed each glass's atoms and volume at 0 K. Springs kept the hot anions from pairing. So fast a quench leaves more disorder than a real glass has, and the composition may really crystallise or unmix.", "cells": 6, "density": {"method": "The volume that VASP's r²SCAN+rVV10 gave after the learned potential's quench.", "known_error": "It was 4% from the measured density (root mean square) in 45 oxide glasses and dense films.", "g_per_cm3": 4.97}, "thermal_conductivity": {"method": "Calculated by the harmonic theory of Allen and Feldman, in r²SCAN+rVV10 without spin, by our plane-wave PAW DFT code. That relaxed each cell's atoms again at its volume, to 0.003 eV/Å, and found its force constants by perturbation theory, at 500 eV and Γ. They were interpolated to 4×4×4 wavevectors, with the long-ranged forces of the Born charges. A mode's diffusivity sums its couplings to the others by the heat flux, and we gave that sum's delta function a Gaussian's standard deviation of 1.1 to 1.2 meV, which is four spacings of the lower half of the modes. The modes have Bose–Einstein statistics, and the structure is frozen at every temperature. Anharmonicity, the long free paths of sound waves, any electrons' heat and a film's interfaces are left out.", "known_error": "It usually reads low, and it failed its check on films. For about 55 bulk oxide glasses at room temperature, it gave a median 0.8 of the measured value, and 0.65 to 1.1 for eight in ten. About a quarter of those were measured as diffusivities, which we multiplied by our own heat capacities. For 19 oxide and nitride films the median was 0.8 too, but that range was 0.5 to 1.6, and it predicted the changes between one laboratory's films no better than assuming none. In–Zn and In–Ga–Zn oxides read 0.45 to 0.75, and no oxide of Hf or Zr could be checked. Other temperatures are nearly unchecked, and the cold values can be much lower still, as Si₃N₄'s was at 100 K.", "numerical_tests": "In tests on three to fourteen oxide cells each, other k-points, a higher cutoff or HSE06 moved the value at 300 K by under 2%. Twice the atoms moved Al₂O₃'s by 2%, and SiO₂'s by −1 ± 8%. VASP's force constants, with our own sum, agreed within 3% in two cells.", "cautions": ["Some of these results are doubtful; see the notes after them."], "at_300_k_w_per_m_k": 1.09, "its_standard_error_over_the_cells": 0.01, "by_cell_at_300_k_w_per_m_k": {"1": 1.11, "2": 1.12, "3": 1.09, "4": 1.06, "5": 1.05, "6": 1.11}, "thermal_diffusivity_at_300_k_mm2_per_s": 0.422, "by_temperature_w_per_m_k": {"100 K": 0.507, "150 K": 0.738, "200 K": 0.901, "250 K": 1.01, "300 K": 1.09, "400 K": 1.18, "500 K": 1.23, "600 K": 1.26}, "notes_on_the_results": {"cautions": ["In cell 6, the Bragg reflections are near or over our limit for a glass, so there may be some crystalline order."]}}, "minimum_thermal_conductivity": {"method": "Cahill and Pohl's formula, for comparison, with the speeds of sound from Voigt's averages of VASP's r²SCAN+rVV10 elastic constants. For those a learned potential proposed how the ions follow a strain.", "known_error": "For about 75 oxides and nitrides, the value at 300 K was a median 1.0 times the measured one, and 0.7 to 1.6 for eight in ten. Such cells' Young's moduli average about a fifth under the measured ones, so the speeds are probably a tenth low.", "longitudinal_and_transverse_speeds_km_per_s": [6.33, 3.29], "at_300_k_w_per_m_k": 1.1, "at_high_temperature_w_per_m_k": 1.4}, "thermodynamics": {"method": "Our harmonic sums over the same r²SCAN+rVV10 modes of our DFT code, at constant volume.", "known_error": "They weren't checked against measurements. They leave out anharmonicity, expansion, the glass transition and the configurational entropy.", "heat_capacity_j_per_g_k": {"100 K": 0.189, "150 K": 0.309, "200 K": 0.402, "250 K": 0.471, "300 K": 0.52, "400 K": 0.581, "500 K": 0.615, "600 K": 0.636}, "vibrational_entropy_at_300_k_j_per_k_and_mole_of_atoms": 18.1, "zero_point_energy_mev_per_atom": 69.0}, "vibrations": {"method": "Our sums over the same harmonic r²SCAN+rVV10 modes and Allen–Feldman diffusivities of our DFT code, with the cells pooled. A participation ratio is 1 where all atoms share a mode's energy equally.", "known_error": "They weren't checked against measurements. In four cells of various glasses, VASP's wavenumbers agreed within about 5 cm⁻¹ (root mean square). So small a cell describes the lowest band poorly, and overstates a localised mode's participation ratio.", "columns": ["per cent of the modes", "their mean diffusivity in mm²/s", "per cent of the conductivity at 300 K", "their mean participation ratio at Γ", "per cent of the infrared intensity at Γ, by the Born charges of every cell"], "by_wavenumber_per_cm": {"0 to 50": [0.8, 1.604, 4.1, 0.17, 0.1], "50 to 100": [4.4, 0.742, 10.2, 0.28, 0.9], "100 to 150": [7.9, 0.553, 13.2, 0.31, 1.9], "150 to 200": [8.8, 0.493, 12.9, 0.36, 3.9], "200 to 250": [9.0, 0.46, 11.7, 0.43, 6.5], "250 to 300": [9.0, 0.421, 10.2, 0.45, 11.1], "300 to 350": [8.8, 0.375, 8.5, 0.46, 12.1], "350 to 400": [9.1, 0.355, 7.8, 0.43, 16.2], "400 to 450": [8.5, 0.337, 6.4, 0.42, 14.2], "450 to 500": [8.2, 0.299, 5.1, 0.38, 11.8], "500 to 550": [7.1, 0.267, 3.6, 0.35, 9.1], "550 to 600": [5.5, 0.243, 2.3, 0.31, 4.5], "600 to 650": [3.5, 0.219, 1.2, 0.26, 2.9], "650 to 700": [3.4, 0.243, 1.2, 0.27, 1.7], "700 to 750": [3.5, 0.239, 1.0, 0.22, 1.7], "750 to 800": [2.0, 0.2, 0.5, 0.13, 1.0], "800 to 850": [0.5, 0.111, 0.1, 0.05, 0.3], "850 to 900": [0.1, 0.058, 0.0, 0.04, 0.1]}}, "dielectric_response": {"method": "Perturbation theory in r²SCAN+rVV10 by our DFT code, on a shifted 2×2×2 mesh, with the ions' part from the harmonic modes at Γ. One soft mode can dominate that part in a cell, so these are medians over every cell.", "known_error": "These weren't themselves checked against measurements. In 356 oxide cells both constants were a median 2% above those of a method in VASP, whose static constant erred by about 25% against measured oxides. That one was 1.6 to 1.8 times too high for five of nine films with much La or Zr, and only 0.4 to 0.6 of the four highest measured constants, those of Nb₂O₅, SrTa₂O₆, LaLuO₃ and a bismuth borate.", "electronic_dielectric_constant": 4.3, "static_dielectric_constant": 20.9, "mean_born_charges_e": {"Mg": 2.17, "O": -2.44, "Zr": 5.01}}, "notes_on_the_results": {"remarks": ["1 of the 6 melts showed Bragg peaks at first, and ended amorphous only when cooled again, faster."]}, "run_times": ["r²SCAN+rVV10 relaxation, perturbation theory with a field and Allen–Feldman sums in our DFT code, 6 runs (100 to 102 atoms): 450 to 580 s each on 16 vCPUs (AMD EPYC)."]}